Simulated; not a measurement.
{"material": "amorphous SiO₂/largely crystalline HfO₂ with an oxide layer of 50% Gd and 50% Zr", "family": "dipole layers between amorphous silica and largely crystalline hafnia", "design": {"dopant": "Gd", "codopant": "Zr", "share": 50}, "added_cations_1e14_per_cm2": {"Gd": 3.63, "Zr": 3.63}, "method": "Learned potentials made this structure. NEP89 quenched the two films, and PET-MAD relaxed them, and then, with every mass set to 25 u, melted the middle of the stack at 5000 K, held it at 3200 K for 4.5 ps, cooled it to 1400 K in 9 ps and then to 100 K, and relaxed it. r²SCAN in VASP at 420 eV (PAW, Γ point, dipole correction) then relaxed it for up to 12 steps, towards 0.12 eV/Å. Atoms tagged 0 stayed where the potentials put them, and those tagged 2 moved as one body. A threshold shift is the vacuum step of a blank, which is the same stack with a layer of HfO₂, less this stack's. The learned potential is poor for open 4f shells, so it melted Y in place of Gd, and only the DFT relaxation tells the two apart. There Gd is trivalent, with its 4f electrons held in the core, so their levels are left out of the gap. Our DFT code has no PAW file of Eu, Gd or Yb with 4f in the core, so VASP calculated these cells. The undoped ones are our DFT code's.", "check_against_measurements": "This method missed its check: for six elements, differences between mean shifts were 0.32 V off, where 0.25 was allowed and predicting no change gives 0.44. That supports a large change's direction, and not its size. The other quantities are unchecked. Measured with Gd alone, in other stacks: about −0.35 V from a cap of unknown dose, though +0.11 V without the gate's silicon overlayer (Caraveo-Frescas et al., Applied Physics Letters, 2012). No measured shift was compared for Zr.", "limits": "There is no silicon channel, gate metal or fixed charge, and the layer was put at the interface by hand. The potentials have no explicit long-range electrostatics. PET-MAD's energies favour large dipoles more than r²SCAN's do, so it probably exaggerates differences between layers. The slab's free faces can set its gap. The melt's height is fixed by an assumed volume for each oxide, which the added thickness mostly repeats.", "note": "This is one small glass. Its step scatters from glass to glass by 0.6 to 1.2 V, depending on the layer, so only the mean of many is a prediction. A state's shares are of its weight inside VASP's PAW spheres, and another division would give other shares.", "zero_of_the_shifts": "The blank only adds HfO₂ to HfO₂, which should shift nothing, yet its vacuum step lies 0.26 ± 0.05 V from that of the stack with no layer, for an unknown cause. So the zero of these shifts is unsure by about that much, and those from the blank were mostly more negative than the measured ones. This layer's mean shift is negative from the blank and positive from the stack with no layer, so the calculation doesn't show which way it moves a threshold.", "threshold_shift_of_all_cells_V": {"mean": -0.202, "standard_error": 0.063, "cells": 128, "mean_from_the_stack_with_no_layer": 0.063}, "r2SCAN": {"vacuum_step_hafnia_less_silica_eV": -1.066, "slab_gap_eV": 4.487, "highest_filled_state_shares": {"Si": 0.0, "O": 0.93, "Hf": 0.03, "Gd": 0.04, "Zr": 0.01}, "lowest_empty_state_shares": {"Si": 0.0, "O": 0.15, "Hf": 0.85, "Gd": 0.0, "Zr": 0.0}, "threshold_shift_V": -0.846, "largest_force_left_eV_per_angstrom": 0.37, "dopants": {"Gd": {"effective_coordination_number": 5.35, "oxygen_bond_angstrom": 2.28, "share_of_its_oxygens_on_Si": 0.35, "share_of_its_oxygens_on_Hf": 0.53}, "Zr": {"effective_coordination_number": 5.52, "oxygen_bond_angstrom": 2.107, "share_of_its_oxygens_on_Si": 0.53, "share_of_its_oxygens_on_Hf": 0.47}}, "Si_O_Si_bridges": 40, "oxygens_on_one_Si": 15, "O_O_bonds": 0}, "structure_from_the_learned_potentials": {"cell_angstrom": [10.5, 10.5, 29.0], "elements": "Si Si O O O O Si Si O Si Si Si O O Si O O O O O Si Si Si O Si Si O O Si Si O Si O O O O O Si Si O O O O O O O O O O O Si O Si O O O Si O O O Si O O O O O O O O Si Si O O O O O O O O Hf Hf O Hf Hf O O Hf O O Hf Hf O O O Hf O O O O O O O Hf O O Hf Hf Hf Hf O O Hf Hf O O O Hf Hf O O O O O O Hf O O Hf Hf O O O O Hf O O Hf O O O Hf O Hf O O O Gd Zr O O Gd O O O O O Zr Gd O O Zr Gd O O Zr O", "tags": "0101000101110111110101010110000011101111000110111011010110100001100110101222221122222221122112121212111111122221122122211121221212122111112211111111111111111111111111", "positions_angstrom": [[0.085, 1.847, 6.201], [1.042, 8.136, 9.206], [5.733, 1.923, 8.864], [1.897, 1.257, 10.804], [9.48, 2.924, 5.57], [9.494, 8.159, 6.141], [8.336, 3.964, 6.197], [1.482, 10.305, 11.402], [6.788, 7.422, 5.911], [2.737, 2.642, 11.152], [6.915, 2.127, 9.982], [2.76, 9.522, 14.033], [6.843, 3.628, 5.622], [8.874, 6.552, 16.268], [4.996, 8.057, 11.122], [1.122, 6.888, 15.88], [7.226, 3.632, 10.556], [7.952, 10.129, 12.683], [8.656, 5.58, 6.092], [9.577, 8.125, 13.223], [0.212, 9.227, 6.492], [10.488, 3.593, 11.53], [4.4, 2.756, 8.468], [0.48, 4.01, 15.005], [8.275, 7.118, 6.573], [8.73, 7.271, 9.724], [1.613, 9.052, 10.386], [4.267, 8.167, 5.13], [3.259, 9.254, 5.88], [3.869, 7.798, 8.248], [1.657, 8.867, 5.769], [5.261, 3.991, 5.883], [8.706, 2.563, 15.04], [7.819, 6.177, 10.511], [3.512, 6.247, 16.312], [4.216, 2.88, 5.258], [4.691, 6.75, 11.863], [6.448, 0.134, 12.391], [7.84, 4.85, 11.496], [3.58, 3.128, 9.822], [1.594, 2.156, 5.652], [10.28, 0.24, 6.005], [2.362, 7.375, 8.676], [4.797, 8.12, 9.554], [5.822, 0.702, 13.751], [8.092, 7.309, 8.193], [8.283, 1.611, 9.274], [3.656, 8.214, 14.204], [9.448, 4.79, 11.877], [3.715, 9.208, 7.45], [10.23, 2.662, 14.438], [8.647, 8.613, 10.665], [5.203, 6.975, 5.809], [7.06, 4.886, 12.899], [8.313, 3.641, 7.777], [5.618, 9.325, 11.788], [9.182, 9.228, 12.11], [0.012, 2.103, 7.802], [10.359, 7.064, 9.554], [4.516, 6.73, 7.248], [3.172, 1.799, 5.929], [5.078, 5.465, 5.183], [3.427, 1.845, 7.54], [1.605, 3.796, 11.468], [10.069, 3.292, 9.984], [3.462, 0.288, 5.372], [4.916, 3.97, 7.495], [3.22, 0.416, 14.832], [6.462, 1.22, 11.223], [9.313, 2.744, 8.671], [2.427, 7.464, 16.621], [0.502, 9.185, 8.11], [5.677, 9.728, 16.363], [4.314, 4.334, 22.058], [1.837, 2.578, 23.815], [4.646, 6.083, 23.869], [9.896, 2.576, 23.87], [1.837, 6.081, 23.816], [5.276, 4.364, 18.15], [9.361, 6.015, 18.335], [3.203, 9.58, 22.342], [7.086, 9.582, 23.814], [5.791, 7.829, 23.444], [0.54, 4.326, 23.445], [4.314, 0.831, 22.058], [1.786, 7.831, 21.857], [0.539, 7.827, 23.444], [2.914, 0.747, 18.08], [5.639, 2.624, 19.955], [0.542, 0.826, 23.445], [8.454, 9.579, 22.342], [0.352, 5.997, 20.007], [5.172, 7.751, 18.124], [9.566, 0.828, 22.057], [4.134, 2.65, 18.368], [7.036, 7.827, 21.857], [3.155, 2.65, 16.313], [1.837, 9.578, 23.815], [8.177, 0.914, 18.076], [7.088, 6.082, 23.817], [0.095, 4.329, 18.066], [8.231, 9.285, 15.486], [6.749, 4.351, 19.699], [8.061, 4.217, 18.117], [5.646, 6.097, 19.989], [1.338, 7.863, 19.842], [1.464, 4.367, 19.768], [3.203, 6.083, 22.343], [5.789, 0.829, 23.445], [4.645, 9.579, 23.869], [7.084, 2.578, 23.814], [4.48, 9.789, 17.92], [9.399, 9.63, 18.477], [9.897, 6.077, 23.867], [1.786, 4.33, 21.859], [1.257, 9.337, 14.644], [8.453, 2.576, 22.343], [8.454, 6.078, 22.342], [4.643, 2.583, 23.87], [8.12, 9.668, 20.215], [10.47, 9.543, 16.712], [5.478, 1.16, 17.959], [9.564, 4.325, 22.058], [8.198, 2.576, 20.173], [3.203, 2.582, 22.342], [7.036, 0.829, 21.858], [0.381, 2.616, 20.043], [5.788, 4.331, 23.446], [9.486, 2.631, 18.577], [7.034, 4.331, 21.859], [8.16, 6.081, 20.046], [1.786, 0.832, 21.857], [9.564, 7.828, 22.055], [6.648, 7.923, 19.784], [2.812, 9.519, 20.14], [2.727, 4.394, 18.136], [6.78, 0.93, 19.685], [2.956, 2.553, 20.078], [4.315, 7.831, 22.056], [9.896, 9.577, 23.869], [1.645, 0.807, 19.738], [0.314, 9.729, 19.915], [4.133, 6.015, 18.586], [5.615, 9.721, 19.684], [10.305, 7.788, 18.484], [10.237, 2.574, 12.795], [7.103, 0.79, 15.681], [4.188, 2.269, 14.398], [3.698, 2.412, 12.427], [0.337, 1.101, 18.048], [7.412, 4.448, 15.004], [10.435, 10.251, 11.879], [6.12, 6.149, 15.219], [3.383, 4.307, 14.388], [2.387, 7.222, 18.249], [0.578, 1.456, 15.065], [1.517, 0.304, 16.309], [4.415, 6.223, 14.001], [2.634, 9.927, 12.47], [5.91, 2.819, 15.271], [2.187, 4.424, 15.981], [6.814, 7.848, 16.306], [2.96, 5.972, 20.263], [2.867, 9.031, 16.717], [9.965, 8.171, 15.22], [7.861, 8.107, 18.228]]}, "structure_after_r2SCAN": {"cell_angstrom": [10.5, 10.5, 29.0], "elements": "Si Si O O O O Si Si O Si Si Si O O Si O O O O O Si Si Si O Si Si O O Si Si O Si O O O O O Si Si O O O O O O O O O O O Si O Si O O O Si O O O Si O O O O O O O O Si Si O O O O O O O O Hf Hf O Hf Hf O O Hf O O Hf Hf O O O Hf O O O O O O O Hf O O Hf Hf Hf Hf O O Hf Hf O O O Hf Hf O O O O O O Hf O O Hf Hf O O O O Hf O O Hf O O O Hf O Hf O O O Gd Zr O O Gd O O O O O Zr Gd O O Zr Gd O O Zr O", "tags": "0101000101110111110101010110000011101111000110111011010110100001100110101222221122222221122112121212111111122221122122211121221212122111112211111111111111111111111111", "positions_angstrom": [[0.085, 1.847, 6.201], [1.026, 8.111, 9.188], [5.733, 1.923, 8.864], [1.838, 1.243, 10.712], [9.48, 2.924, 5.57], [9.494, 8.159, 6.141], [8.336, 3.964, 6.197], [1.478, 10.294, 11.352], [6.788, 7.422, 5.911], [2.693, 2.609, 11.076], [6.922, 2.12, 9.977], [2.826, 9.352, 13.847], [6.843, 3.628, 5.622], [8.766, 6.321, 15.961], [5.154, 7.925, 11.039], [1.07, 6.722, 15.636], [7.235, 3.616, 10.579], [7.976, 10.153, 12.721], [8.656, 5.58, 6.092], [9.454, 8.11, 13.207], [0.212, 9.227, 6.492], [10.449, 3.617, 11.467], [4.4, 2.756, 8.468], [0.32, 3.889, 14.796], [8.275, 7.118, 6.573], [8.726, 7.281, 9.714], [1.548, 9.013, 10.383], [4.267, 8.167, 5.13], [3.259, 9.254, 5.88], [3.869, 7.798, 8.248], [1.657, 8.867, 5.769], [5.261, 3.991, 5.883], [8.713, 2.327, 14.993], [7.786, 6.208, 10.497], [3.421, 6.076, 16.079], [4.216, 2.88, 5.258], [4.88, 6.533, 11.628], [6.46, 0.061, 12.326], [7.842, 4.877, 11.478], [3.532, 3.159, 9.775], [1.594, 2.156, 5.652], [10.28, 0.24, 6.005], [2.362, 7.375, 8.676], [4.812, 8.162, 9.517], [5.751, 0.616, 13.632], [8.092, 7.309, 8.193], [8.306, 1.612, 9.292], [3.702, 8.013, 13.895], [9.475, 4.873, 11.793], [3.715, 9.208, 7.45], [10.156, 2.496, 14.238], [8.66, 8.639, 10.64], [5.203, 6.975, 5.809], [7.118, 4.896, 12.903], [8.313, 3.641, 7.777], [5.766, 9.16, 11.77], [9.179, 9.244, 12.088], [0.012, 2.103, 7.802], [10.346, 7.036, 9.532], [4.516, 6.73, 7.248], [3.172, 1.799, 5.929], [5.078, 5.465, 5.183], [3.427, 1.845, 7.54], [1.572, 3.749, 11.491], [10.089, 3.383, 9.908], [3.462, 0.288, 5.372], [4.916, 3.97, 7.495], [3.304, 0.223, 14.683], [6.477, 1.128, 11.152], [9.313, 2.744, 8.671], [2.377, 7.32, 16.371], [0.502, 9.185, 8.11], [5.633, 9.562, 16.072], [4.106, 4.179, 21.682], [1.629, 2.423, 23.44], [4.438, 5.928, 23.493], [9.688, 2.421, 23.494], [1.629, 5.926, 23.44], [5.128, 4.197, 17.861], [9.199, 5.885, 18.082], [2.995, 9.425, 21.966], [6.878, 9.427, 23.438], [5.583, 7.674, 23.068], [0.332, 4.17, 23.069], [4.106, 0.676, 21.683], [1.578, 7.676, 21.481], [0.331, 7.672, 23.068], [2.883, 0.582, 17.845], [5.464, 2.442, 19.635], [0.334, 0.671, 23.069], [8.246, 9.424, 21.966], [0.207, 5.936, 19.646], [5.01, 7.617, 17.837], [9.358, 0.673, 21.682], [4.007, 2.486, 18.086], [6.828, 7.672, 21.481], [3.009, 2.447, 16.059], [1.629, 9.424, 23.44], [8.14, 0.795, 17.784], [6.88, 5.927, 23.441], [-0.048, 4.243, 17.769], [8.379, 9.196, 15.883], [6.605, 4.18, 19.352], [7.908, 4.088, 17.723], [5.5, 5.938, 19.657], [1.108, 7.86, 19.46], [1.294, 4.265, 19.432], [2.994, 5.928, 21.967], [5.581, 0.674, 23.069], [4.437, 9.424, 23.493], [6.876, 2.424, 23.438], [4.405, 9.652, 17.576], [9.084, 9.364, 17.934], [9.689, 5.922, 23.491], [1.578, 4.175, 21.483], [1.301, 9.16, 14.405], [8.245, 2.422, 21.968], [8.245, 5.922, 21.966], [4.435, 2.428, 23.495], [7.939, 9.479, 19.8], [10.662, 9.521, 16.559], [5.438, 1.049, 17.59], [9.356, 4.17, 21.683], [8.012, 2.455, 19.798], [2.995, 2.427, 21.966], [6.828, 0.674, 21.482], [0.181, 2.489, 19.732], [5.58, 4.176, 23.07], [9.402, 2.519, 18.202], [6.825, 4.176, 21.484], [8.011, 5.822, 19.78], [1.578, 0.677, 21.482], [9.356, 7.673, 21.679], [6.41, 7.779, 19.485], [2.561, 9.38, 19.826], [2.597, 4.227, 17.826], [6.671, 0.8, 19.35], [2.762, 2.426, 19.741], [4.107, 7.676, 21.68], [9.688, 9.422, 23.493], [1.447, 0.722, 19.361], [0.088, 9.697, 19.332], [3.993, 5.842, 18.284], [5.454, 9.606, 19.352], [10.167, 7.633, 18.0], [9.995, 2.544, 12.606], [7.003, 0.784, 15.604], [4.174, 2.132, 14.235], [3.714, 2.321, 12.277], [0.443, 1.345, 17.564], [7.556, 4.418, 15.065], [10.449, 10.236, 11.89], [5.982, 5.875, 15.189], [3.266, 4.134, 14.187], [2.263, 7.103, 17.994], [0.665, 1.317, 14.594], [1.573, 0.31, 16.019], [4.464, 5.944, 13.723], [2.697, 9.933, 12.341], [5.852, 2.75, 15.119], [2.058, 4.277, 15.738], [6.7, 7.672, 16.062], [2.828, 5.723, 19.922], [2.868, 8.86, 16.414], [10.048, 8.088, 15.134], [7.712, 7.693, 18.002]]}, "run_times": ["melt and quench of 2 cells with the learned potential PET-MAD, 64 runs (166 atoms): 2,068 to 4,930 s each on 4 vCPUs (AMD EPYC, Intel Xeon).", "r²SCAN relaxation in VASP, 128 runs (166 atoms): 1,004 to 11,550 s each on 16 vCPUs (AMD EPYC, Intel Xeon).", "HSE06 single point in VASP, 4 runs (166 atoms): 1,607 to 2,056 s each on 16 vCPUs (AMD EPYC, Intel Xeon)."]}